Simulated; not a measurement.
{"formula": "Fe2Zn3", "space_group": "I4/mmm", "property": "relaxed structure and formation energy", "method": {"name": "r²SCAN", "program": "dft", "known_error": "On magnetic metals in our tests, it missed measured formation enthalpies by 0.08 eV per atom and volumes by 2% on average. Its competing phases and elements may have used one too. Put on one zero, their energies agreed within 0.13 meV per atom in nine of ten, but about one magnetic run in fifty ended in another state."}, "notes": ["A learned potential took the relaxation's first steps, and DFT finished it. No distortion of lower symmetry was looked for, except any that an order of spins or orbitals brings, so the crystal may be unstable against one.", "The hull is built from a list of measured and predicted phases of these elements, in the same method. Most of those were relaxed by a learned potential and then loosely by DFT, which in a few left the potential's cell as it was.", "In our tests the cohesive energies of 22 transition metals missed by 0.4 eV per atom on average, and a compound carries its elements' errors in proportion.", "The states at the Fermi level are averaged over about 0.1 eV.", "A label such as Zn1 counts that element's sites, in the structure's order.", "The formation energy is relative to ferromagnetic bcc Fe and hcp Zn.", "r²SCAN puts the magnetic metals Cr, Fe and Co too low in energy beside many of their compounds, so one that has been made can seem unstable, most of all where that element is among its competing phases. In our tests, the formation energies of CoSb, Co₂P, Zr₂Co, HfCo₂, FeGe, FeSi and Cr₃Si lay about 0.1 to 0.2 eV per atom above measured ones, but those of Pt's alloys with Cr or Fe (CrPt₃, FePt, FePt₃ and Fe₃Pt) lay about as far below.", "r²SCAN can give a metal moments that are too large, or that the real one lacks, and can choose the wrong order."], "caution": "Some of these results are doubtful; see the notes after them.", "structure": {"cell": {"a": 2.567, "c": 19.494}, "sites": [["Fe", "4e", 0, 0, 0.4008], ["Zn", "2a", 0, 0, 0], ["Zn", "4e", 0, 0, 0.197]], "relaxed_in": "r²SCAN", "before_relaxation": {"source": "a calculated one from the Alexandria database", "space_group": "I4/mmm", "cell": {"a": 2.593, "c": 19.455}, "sites": [["Fe", "4e", 0, 0, 0.4016], ["Zn", "2a", 0, 0, 0], ["Zn", "4e", 0, 0, 0.1953]]}}, "values": {"formation_energy_eV_per_atom": -0.011, "energy_above_hull_meV_per_atom": 16, "cohesive_energy_eV_per_atom": 2.76, "band_gap_eV": 0.0, "states_at_fermi_level_per_eV_per_atom": 0.39, "unenhanced_sommerfeld_coefficient_mJ_per_K2_per_mol_of_atoms": 0.93, "density_g_per_cm3": 7.96, "volume_Å3_per_atom": 12.85, "magnetic_order": "ferromagnetic", "kind_of_order_is_decided_in_this_method": true, "net_moment_μB_per_formula_unit": 5.15, "dimensions_of_bonding": 3, "is_polar": false, "nearest_neighbours_Å": {"Fe–Fe": 2.57, "Zn–Zn": 2.57}, "neighbours": {"Fe": "4 Fe at 2.57 Å and 8 Zn (4 at 2.63 and 4 at 2.65 Å) [cuboctahedron]", "Zn1": "4 Zn at 2.57 Å and 8 Fe at 2.65 Å [cuboctahedron]", "Zn2": "8 Zn (4 at 2.57 and 4 at 2.75 Å) and 4 Fe at 2.63 Å [cuboctahedron]"}, "lowest_mixture_of_other_formulas": [{"formula": "Fe4Zn9", "space_group": "I-43m", "share_of_atoms": 0.867, "formation_energy_eV_per_atom": -0.031, "structure_is_from": "the Materials Project"}, {"formula": "Fe", "share_of_atoms": 0.133}], "energy_above_that_mixture_meV_per_atom": 16}, "notes_on_the_results": {"notes": ["Learned potentials relaxed some other structures of this formula and put them higher, and DFT didn't calculate them, so one may still be lower. The nearest is in space group P4_132, and is estimated to lie about 10 meV per atom higher.", "The relaxed crystal is itself among the listed phases, one from Alexandria."]}, "run_times": {"relaxation_and_ground_state": ["The learned potential PET-OMat, first guess at the structure, which DFT may not use (5 atoms): 8 s on 4 vCPUs (Intel Xeon).", "r²SCAN single point, 12 runs: from 6 s (5 atoms, 675 k-points, light settings) to 21 s (5 atoms, 1,152 k-points, spin-polarised, light settings) on 4 vCPUs, summing to 2.5 min.", "r²SCAN single point, 7 runs (spin-polarised): from 7 s (10 atoms, 324 k-points, light settings) to 28 s (20 atoms, 400 k-points, light settings) on 16 vCPUs (AMD EPYC), summing to 1.7 min.", "r²SCAN relaxation (5 atoms, 675 k-points, spin-polarised, 5 steps): 16 s on 4 vCPUs (AMD EPYC).", "r²SCAN relaxation, 5 runs (spin-polarised): from 10 s (10 atoms, 320 k-points, 5 steps) to 35 s (20 atoms, 144 k-points, 8 steps) on 16 vCPUs (AMD EPYC), summing to 99 s.", "r²SCAN single point (10 atoms, 324 k-points, spin-polarised, light settings): 69 s on 4 vCPUs (AMD EPYC).", "r²SCAN single point with band energies (5 atoms, 1,600 k-points, bands at 292 k-points, spin-polarised): 18 s on 16 vCPUs (AMD EPYC).", "Together these used 74 vCPU-minutes."]}}